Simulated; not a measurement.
{"film": "amorphous In–Ga oxide (In:Ga = 1:5)", "defect": "an oxygen vacancy", "method": "Plane-wave PAW DFT in VASP 6.6.1, with the potentials In_d, Ga_d_GW, Zn, O and H, at 450 eV, in a periodic amorphous cell of about 72 metal atoms, made self-consistent at the one k-point (¼, ¼, ¼). Each run begins with a rough one in PBEsol, which in a charged cell gives a BRMIX warning, as it starts from neutral atoms. Every run is a single point at a structure that r²SCAN relaxed in our DFT code, in a cell that a learned potential had quenched. A defect's structure is a minimum from a search about one site. It needn't be the lowest there, nor its charge the stable one. The cell has one defect for about 100 O, and a uniform background cancels any charge. Its O are matched to the perfect film's by the least movement, which also names any vacant site, and a distance from the defect is from the nearest of that site and its H. r²SCAN and LAK are meta-GGAs, and HSE06 is a screened hybrid. A quadrupole coupling, as NMR sees it, is C_Q = eQV_zz/h, where V_zz is the largest principal value in size of the electric field gradient at the nucleus, with the atoms at rest and no spin. η is that tensor's asymmetry, from 0 to 1, and near 1 the sign of C_Q means little. Q is 2.85783 for ²H, −25.58 for ¹⁷O, 772 for ¹¹⁵In, 107 for ⁷¹Ga and 122 for ⁶⁷Zn, in mb (Pyykkö, Mol. Phys. 116, 1328, 2018), the last good to 8%. The cores are frozen, so their polarisation is left out. The atoms described are any H, any hydroxyl's O, the nearest metal to any H on metal and, where electrons are trapped, the nearby metal or pair of metals whose spheres gain most s electrons in r²SCAN. Beside an H, those must also match the metals that hold the electrons in our DFT code. If that leaves no O or no metal, the most changed one is added, which is that within 4 Å whose 1s level the defect moves most, up or down. In, Ga and Zn count as bonded to O within 2.65, 2.35 and 2.5 Å, and to H within 2.45, 2.2 and 2.25, and H to O within 1.3.", "film's_making": "The film is modelled by 8 cubic, periodic and stoichiometric cells of 180 atoms, with no surface and no hydrogen of their own. A learned potential cooled each from a melt, at 10 K/ps from 1,900 to 700 K, at no pressure. r²SCAN relaxed the cells to zero pressure, though a cube keeps a shear stress of about 1 GPa, and aged them: it put a vacancy (neutral, and +2) or a proton at each O, or a hydride beside each metal atom, relaxed, undid that and relaxed again, and kept any form that was over 0.04 eV lower with no O–O or metal–metal bond. A wider search can still find lower ones. A sputtered or ALD film isn't made so, and its structure may differ.", "known_errors": "Against PySCF's r²SCAN with all electrons in 11 small molecules, the gradients at In, Ga and Zn were on average 10 to 12% too small with the usual potentials, and 2 to 4% with semicore ones, which free the next s and p shells. With either they were about 4% too small at O, and 3% too large at H. In four cells of amorphous InGaZnO₄, semicore potentials raised In's by 10%, Ga's by 9% and Zn's by 4%. No value here is corrected for that. In five defects' cells with the usual potentials, a cutoff of 600 eV or four k-points moved an element's in r²SCAN by under 1% on average. No larger cell was tried, and no second code has repeated a film.", "lab_check": "Against seven measured couplings of Zn, Ga and O in crystalline oxides and hydroxides, r²SCAN's median miss was 20%, which misses our bar of 15%, LAK's 20% and HSE06's 18%. r²SCAN's were 20 to 26% too small at three Ga, 43% at the one Zn, and up to 17% too large at three O. With semicore potentials, which we tried afterwards, its median miss was 18%. We found none at In or H, or in a film.", "series": "Quadrupole couplings: oxygen vacancies in amorphous In–Ga oxide (In:Ga = 1:5)", "cell": {"name": "cell 4, site 140", "atoms_with_no_defect": "In12 Ga60 O108", "side_Å": 13.06, "film's_density_g/cm³": 5.5}, "charge": "+2", "metals_about_the_vacant_site_in_the_perfect_film": "Ga4", "atoms_within_4_Å_of_the_defect_or_described_below,_by_their_numbers_in_this_cell,_xyz_in_Å": "the vacant site: 0.00 0.00 0.00; O 139: 1.90 0.56 0.59; Ga 66: 1.83 -0.98 -0.38; Ga 23: -0.94 -0.79 -1.91; O 164: -2.08 -0.91 -0.40; Ga 37: 0.83 1.81 1.38; O 117: 0.74 -1.62 -1.73; O 91: -0.42 0.87 -2.46; Ga 15: -2.32 -0.27 1.35; O 81: -0.22 2.72 0.17; O 140: -1.17 -1.32 2.37; O 131: 1.53 -2.46 0.73; O 154: -0.16 1.18 2.79; O 137: -2.28 1.54 1.38; Ga 48: -0.34 2.58 -1.66; Ga 29: 0.32 -2.35 2.14; O 74: 3.45 -0.60 -1.16", "about_this_form": ["The film doesn't go back once this defect is undone, so its changes include a lasting rearrangement."], "nuclei": [{"nucleus": "¹⁷O of atom 117", "is": "the most changed O within 4 Å", "neighbours_(and_how_many_O_each_metal_has)": "Ga at 1.85 Å (4 O), Ga at 1.88 Å (4 O), Ga at 1.97 Å (4 O)", "from_the_defect_Å": 2.48, "in_the_perfect_film": "Ga at 1.88 Å (4 O), Ga at 1.92 Å (5 O), Ga at 1.92 Å (5 O)", "moved_from_there_Å": 0.17, "in_the_perfect_film_in_r²SCAN": {"C_Q_MHz": 5.45, "η": 0.56}, "C_Q_MHz": {"r²SCAN": 6.81, "LAK": 6.38, "HSE06": 7.0}, "η": {"r²SCAN": 0.22, "LAK": 0.24, "HSE06": 0.21}}, {"nucleus": "⁷¹Ga of atom 66", "is": "the most changed metal within 4 Å", "neighbours": "O at 1.82, 1.84, 1.85 and 1.87 Å; nearest metal In at 3.11 Å", "from_the_defect_Å": 2.11, "in_the_perfect_film": "O at 1.90, 1.92, 1.92, 1.93 and 1.93 Å; nearest metal Ga at 2.90 Å", "moved_from_there_Å": 0.22, "in_the_perfect_film_in_r²SCAN": {"C_Q_MHz": 20.1, "η": 0.42}, "C_Q_MHz": {"r²SCAN": 21.3, "LAK": 21.3, "HSE06": 22.1}, "η": {"r²SCAN": 0.7, "LAK": 0.7, "HSE06": 0.71}}], "other_atoms_within_4_Å": {"columns": "the atom (and its neighbours), its distance from the defect in Å, C_Q in MHz in the perfect film in r²SCAN, the same here in r²SCAN, LAK and HSE06, and η here in r²SCAN", "rows": ["O 139 (InGa2) 2.07 3.52 5.36 4.96 5.57 0.75", "Ga 23 (4 O, was 5 O) 2.27 -9.0 -16.7 -16.7 -17.3 0.30", "O 164 (Ga3) 2.31 4.67 6.24 5.81 6.46 0.39", "Ga 37 (4 O, was 5 O) 2.42 -16.2 -9.6 -9.6 -9.9 0.89", "O 91 (Ga3) 2.64 6.21 6.53 6.12 6.74 0.27", "Ga 15 (4 O) 2.70 18.4 -15.0 -15.0 -15.5 0.83", "O 81 (Ga3) 2.73 6.67 6.86 6.46 7.03 0.26", "O 140 (InGa2) 2.95 6.42 6.84 6.50 7.02 0.49", "O 131 (Ga3) 2.99 6.88 7.09 6.73 7.26 0.18", "O 154 (Ga3) 3.04 4.75 5.43 5.17 5.54 0.54", "O 137 (InGa2) 3.08 6.06 5.17 4.91 5.30 0.66", "Ga 48 (4 O) 3.08 19.0 17.1 17.0 17.5 0.68", "Ga 29 (4 O) 3.19 -20.7 20.5 20.4 21.0 0.96", "O 74 (InGa2) 3.69 5.31 5.93 5.45 6.17 0.22"]}, "run_times": ["r²SCAN ground state, with core levels and field gradients, in VASP, 2 runs (179 to 180 atoms): 686 to 793 s each on 16 vCPUs (AMD EPYC, Intel Xeon).", "LAK ground state, with core levels and field gradients, in VASP (179 atoms): 754 s on 16 vCPUs (AMD EPYC).", "HSE06 ground state, with core levels and field gradients, in VASP (179 atoms): 3,368 s on 16 vCPUs (AMD EPYC)."]}